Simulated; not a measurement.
{"formula": "MoPt2GeSi2", "space_group": "Pmc2_1", "property": "band gap", "method": {"name": "HSE06, without phonons or spin–orbit coupling", "program": "dft", "known_error": "In our tests HSE06 closed several narrow gaps, of up to 0.3 eV, and an optical one of 0.75 eV. A zero can also be false where the real crystal has a lower symmetry."}, "values": {"band_gap_eV": 0.0, "band_gap_with_spin_orbit_eV": null}, "structure": {"cell": {"a": 3.541, "b": 9.236, "c": 5.542}, "sites": [["Mo", "2a", 0, 0.1087, 0], ["Pt", "2a", 0, 0.2216, 0.4933], ["Pt", "2b", 0.5, 0.4731, 0.4954], ["Ge", "2b", 0.5, 0.0657, 0.6732], ["Si", "2a", 0, 0.3735, 0.8434], ["Si", "2b", 0.5, 0.28, 0.1835]], "relaxed_in": "r²SCAN", "starting_structure": "a calculated one from the Open Quantum Materials Database"}, "ground_state": {"method": "r²SCAN", "program": "dft", "energy_above_hull_meV_per_atom": 5, "band_gap_eV": 0.0, "band_gap_with_spin_orbit_eV": 0.0, "magnetic_order": "none"}, "notes_on_the_results": {"notes": ["HSE06 with spin–orbit coupling wasn't run, since so plain a metal would have no gap with it either."]}, "run_times": {"this_property": ["HSE06 single point with band energies (12 atoms, 96 k-points, bands at 7 k-points): 1.7 min on 16 vCPUs (Intel Xeon)."]}}